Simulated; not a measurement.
{"step": "Ni(tmeda)Cl2* + AlH2* → Ni(tmeda)Cl* + AlH2Cl*", "abbreviations": {"tmeda": "tetramethylethylenediamine, C6H16N2"}, "face": "NiAl(110)", "about": "Part of a network of reactions for the thermal atomic layer deposition of NiAl on itself. The slab was cut from the crystal at rev-vdW-DF2's lattice (a = 2.881 Å), and is 6.2 Å thick, with its lowest 50% of atoms held and Al and Ni outermost. In rev-vdW-DF2 it had the lowest surface energy of 8 endings of 5 low-index faces that aren't polar, each in its smallest cell, at chemical potentials midway between those of the film's equilibria with its two neighbouring solids. In rev-vdW-DF2's tests of this slab with Cl, CO and an adatom, a finer k-mesh than the energies' moved an energy of adsorption by up to 0.02 eV (1.2%), a wider cell (where the site was the same) by 0.01 eV (1.1%), and more held layers by 0.04 eV (2.9%), where the percentages are of those energies' mean size.", "method": "Plane-wave PAW DFT in our DFT code. rev-vdW-DF2 made the structures and vibrations, from starts that learned potentials proposed, and r²SCAN+rVV10, optB88-vdW and RPBE are single points on those structures. optB88-vdW is close kin to rev-vdW-DF2, so their agreement shows little, and RPBE has no dispersion, so it binds large fragments too weakly. A star marks what is adsorbed. Each fragment is alone in its cell on a clean face, where a film that grows is crowded and rough. Energies are electronic, with no zero-point energy unless they say so. The slab is Al56Ni56, with its lowest 56 atoms held, in a cell of 1.64 nm² by 25 Å, with a dipole correction. Its k-mesh is 2×2 shifted for structures and 3×3 for energies, which are extrapolated from a Gaussian smearing of 0.2 eV. Each energy had a search for lower electronic states. rev-vdW-DF2's also tested for a magnet, and the other methods have spin only where it found one. Wavenumbers are with the slab held still, so by the reduced mass the stretch of a bond to one of its atoms is too low, by up to about half where that atom is much the lighter. Reactants and products are each at their lowest found, and apart, from runs that aren't among those timed here. For a metal complex that any cycle doses, a whole silane, H2, O2, O3 and N2O, that is only among the forms in which it lands from the gas. Atoms count as bonded within 1.22 times the sum of their covalent radii plus 0.1 Å, and hollows of different stacking aren't told apart.", "search": "The learned potential PET-MAD began 18 scans and 40 guesses with the bonds half made, and refined the lowest, which it also tried at 24 other places. Another learned potential climbed from 32 copies of the lowest tops. DFT tried 3 of the lowest paths, and a lower one may exist. Moves between sites and conformers are taken to be faster than the step. One calculator jumped between all these structures, which is the likely cause of any warning on its trajectory's energy.", "known_errors": ["Against 15 barriers of small molecules on Ru, Rh, Ir and NiAl, derived from measurements (three are those of functionals that match molecular beams, one of them RPBE), the mean absolute error was 0.41 eV (46% of the mean size) in rev-vdW-DF2, 0.50 (55%) in r²SCAN+rVV10, 0.35 (39%) in optB88-vdW and 0.16 (18%) in RPBE. On average rev-vdW-DF2 put the 7 from the gas 0.56 eV (77%) too low, the 5 splittings on the surface 0.29 eV (31%) too low and the 3 recombinations 0.28 eV (22%) too high. In rev-vdW-DF2, 29 differences between them of over 0.2 eV (0.87 on average) were 58% off, and 86% had the right sign. So rev-vdW-DF2 missed our pass mark (0.2 eV and 25%, with differences under 50% off and 85% right in sign). RPBE met it. Trends between faces are barely tested. No measured case had a halogen, a precursor or a large ligand, or was on Mo or a silicide.", "In all 26 whole reactions that were checked against tabulated enthalpies (of metal halides, carbonyls and RuO₄), all four methods put the way from the gaseous precursor to the film too far uphill, by a mean 1.6 to 1.9 eV a molecule (47% to 57% of the mean size). Their spread doesn't show this error, and how it's shared among the steps is unknown.", "A random 162 steps were searched again on PET-MAD alone, about three times as hard and from another seed. In rev-vdW-DF2 its top was over 0.1 eV lower (about 14% of a typical barrier) in 24, and that much higher in 11. Only 10 of the lower ones were converged saddles that lead to the products, and those were at most 0.5 eV lower.", "As a test of the program alone, VASP made r²SCAN+rVV10 single points on the same structures for 1099 steps of smaller fragments without spin. Its barriers differed from our DFT code's by a mean 0.004 eV (0.6% of their mean size), and by at most 0.03."], "outcome": "The top is a saddle that was converged on DFT's forces, with a negative curvature along its mode. DFT relaxations from its two sides gave the structures before and after it. Those could stop at 0.05 eV/Å, so either may be a shelf and no true minimum. It's the highest point of a path of several stages, not all of which DFT followed.", "top_above_the_reactants_eV": {"rev-vdW-DF2": 0.17, "r²SCAN+rVV10": 0.29, "optB88-vdW": 0.07, "RPBE": 0.16, "range": "0.22 eV, 128% of their mean size (0.22 eV without RPBE)"}, "reaction_energy_eV": {"rev-vdW-DF2": -1.45, "r²SCAN+rVV10": -1.17, "optB88-vdW": -1.4, "RPBE": -1.24, "range": "0.28 eV, 21% of their mean size (0.28 eV without RPBE)", "signs": "agree"}, "rates": {"about": "By transition-state theory, at kT/h over the highest in free energy of the top and the two sides, with no tunnelling, diffusion or count of equivalent paths. Where two fragments meet, a constant is per site, and is to be multiplied by both coverages. The adsorbate's atoms vibrate harmonically on a rigid slab, with imaginary modes and those under 50 cm⁻¹ raised to that, which understates the entropy of what is loosely bound.", "°C": [200, 300, 400], "forward": {"rev-vdW-DF2_zero_point_change_to_the_top_eV": 0.01, "rev-vdW-DF2_prefactor_over_the_top_at_300_°C_per_s": "2.1e+12", "log10_rate_constant_per_s": {"rev-vdW-DF2": [10.4, 10.7, 11.0], "r²SCAN+rVV10": [9.1, 9.7, 10.1], "optB88-vdW": [11.5, 11.6, 11.7], "RPBE": [10.5, 10.8, 11.0], "range": [2.4, 1.9, 1.6], "range_without_RPBE": [2.4, 1.9, 1.6]}}, "backward": {"rev-vdW-DF2_zero_point_change_to_the_top_eV": -0.03, "rev-vdW-DF2_prefactor_over_the_top_at_300_°C_per_s": "9.5e+12", "log10_rate_constant_per_s": {"rev-vdW-DF2": [-4.0, -1.0, 1.1], "r²SCAN+rVV10": [-2.4, 0.4, 2.3], "optB88-vdW": [-2.5, 0.2, 2.2], "RPBE": [-1.8, 0.9, 2.7], "range": [2.2, 1.9, 1.6], "range_without_RPBE": [1.6, 1.4, 1.2]}}}, "in_rev-vdW-DF2": {"apart": {"Ni(tmeda)Cl2*": "Cl to 1 Al and 1 Ni; Cl to 1 Al", "AlH2*": "Al to 2 Al and 2 Ni; H to 1 Ni", "AlH2Cl*": "Al to 2 Al and 2 Ni; H to 1 Ni; H to 1 Al", "Ni(tmeda)Cl*": "Ni to 2 Al and 2 Ni; N to 1 Al; Cl to 1 Ni"}, "along_the_path": {"before": {"eV_against_the_top_on_the_structures_mesh": -0.01, "parting_Ni1–Cl27_Å": 2.33, "forming_Cl27–Al28_Å": 3.3, "bonded": "Cl to 1 Al (×2); Al to 2 Al and 2 Ni; H to 1 Al"}, "top": {"eV_against_the_top_on_the_structures_mesh": 0.0, "parting_Ni1–Cl27_Å": 2.38, "forming_Cl27–Al28_Å": 2.82, "bonded": "Cl to 1 Al (×2); Al to 2 Al and 2 Ni; H to 1 Al"}, "after": {"eV_against_the_top_on_the_structures_mesh": -0.08, "parting_Ni1–Cl27_Å": 2.4, "forming_Cl27–Al28_Å": 2.31, "bonded": "Cl to 1 Al; Al to 1 Al and 1 Ni; H to 1 Al"}}, "at_the_top": {"bonds_to_the_slab_Å": {"Cl26–Al(s)": [2.32], "Cl27–Al(s)": [2.47], "Al28–Ni(s)": [2.38, 2.61], "Al28–Al(s)": [2.62, 3.01], "H30–Al(s)": [1.78]}, "own_bonds_Å": {"Ni1–N6": 2.14, "C2–N6": 1.48, "N6–C7": 1.48, "N6–C11": 1.48, "C11–C14": 1.51, "Ni1–N17": 2.08, "C14–N17": 1.48, "N17–C18": 1.48, "N17–C22": 1.48, "Ni1–Cl26": 2.29, "Ni1–Cl27": 2.38, "Cl27–Al28": 2.82, "Al28–H29": 1.59, "Al28–H30": 1.73}, "bader_charge_e": -0.39, "bader_charges_e": {"Ni1": 0.64, "C2": 0.28, "N6": -0.94, "C7": 0.31, "C11": 0.31, "C14": 0.31, "N17": -0.94, "C18": 0.29, "C22": 0.29, "Cl26": -0.74, "Cl27": -0.75, "Al28": 1.81}, "work_function_eV": {"clean": 4.87, "with_it": 3.54}, "d_band_centre_of_the_bonded_atoms_when_clean_eV": -1.54, "moment_of_the_cell_μB": 1.1, "largest_move_of_a_slab_atom_Å": 0.15, "wavenumbers_cm-1": "51i 32 42 49 59 67 74 93 119 125 143 157 161 178 186 201 202 219 222 245 250 270 273 284 289 295 375 389 431 439 440 454 473 505 586 588 760 788 926 935 985 994 1004 1030 1049 1076 1078 1107 1141 1165 1184 1194 1225 1227 1267 1268 1291 1336 1368 1385 1387 1410 1417 1422 1424 1426 1432 1442 1444 1445 1447 1454 1462 1837 2882 2889 2890 2894 2898 2909 2972 2983 2994 2997 3002 3012 3034 3042 3053 3059", "structure_Å": "Ni1 0.00 0.00 3.20; C2 2.86 0.76 3.42; H3 3.07 -0.19 2.90; H4 3.77 1.07 3.98; H5 2.63 1.51 2.66; N6 1.71 0.61 4.33; C7 1.53 1.87 5.07; H8 1.41 2.70 4.36; H9 0.62 1.81 5.69; H10 2.40 2.07 5.72; C11 1.96 -0.49 5.30; H12 3.01 -0.47 5.64; H13 1.33 -0.32 6.18; C14 1.63 -1.83 4.67; H15 1.78 -2.64 5.40; H16 2.30 -2.03 3.82; N17 0.24 -1.83 4.16; C18 -0.74 -1.85 5.27; H19 -1.74 -1.95 4.85; H20 -0.54 -2.70 5.95; H21 -0.70 -0.91 5.84; C22 0.05 -3.06 3.36; H23 -0.94 -3.06 2.91; H24 0.16 -3.96 4.00; H25 0.81 -3.11 2.57; Cl26 -0.27 2.14 2.41; Cl27 -2.24 -0.43 2.53; Al28 -3.61 -2.80 1.82; H29 -3.49 -3.36 3.31; H30 -4.83 -1.57 1.81; Al(s) -0.10 1.86 0.12; Al(s) -2.47 0.12 0.14; Al(s) -4.92 -1.41 0.03; Al(s) -2.43 -4.87 -0.02; Ni(s) -2.50 -2.43 -0.25; Ni(s) -4.77 -3.99 -0.19"}}, "notes": ["Ni(tmeda)Cl2* is taken as it lands from the gas, with no full bond from its Ni to the slab. A form with one may be much lower, and may be the one in which it lands on another face.", "Whatever has over nine atoms other than H is in a wider cell than the rest. Each energy is taken against its own cell's clean slab."], "run_times": ["a search for a fragment's poses with the learned potential PET-MAD (139 atoms): 612 s on 16 vCPUs (AMD EPYC).", "a search for a step's saddles with the learned potential PET-MAD (142 atoms): 3,133 s on 16 vCPUs (AMD EPYC).", "rev-vdW-DF2 search for a saddle and its ends in our DFT code, with the learned potential PET-MAD choosing the steps, 2 runs (142 atoms): 3,240 to 13,664 s each on 16 vCPUs (AMD EPYC, Intel Xeon).", "rev-vdW-DF2 relaxation of a slab in our DFT code (112 atoms): 39 s on 16 vCPUs (AMD EPYC).", "rev-vdW-DF2 single point on a slab in our DFT code, with a search for lower electronic states, 2 runs (112 atoms): 30 to 340 s each on 16 vCPUs (AMD EPYC).", "r²SCAN+rVV10 single point on a slab in our DFT code, with a search for lower electronic states (112 atoms): 181 s on 16 vCPUs (AMD EPYC).", "optB88-vdW single point on a slab in our DFT code, with a search for lower electronic states (112 atoms): 49 s on 16 vCPUs (AMD EPYC).", "RPBE single point on a slab in our DFT code, with a search for lower electronic states (112 atoms): 39 s on 16 vCPUs (AMD EPYC).", "searches for saddles and their ends with a learned potential, and not DFT (142 atoms): 34 s on one shared H100.", "rev-vdW-DF2 single point on a slab in our DFT code, with a search for lower electronic states (142 atoms): 242 s on 32 vCPUs (Intel Xeon).", "r²SCAN+rVV10 single point on a slab in our DFT code, with a search for lower electronic states (142 atoms): 315 s on 32 vCPUs (Intel Xeon).", "optB88-vdW single point on a slab in our DFT code, with a search for lower electronic states (142 atoms): 227 s on 32 vCPUs (Intel Xeon).", "RPBE single point on a slab in our DFT code, with a search for lower electronic states (142 atoms): 169 s on 32 vCPUs (Intel Xeon).", "rev-vdW-DF2 force constants of an adsorbate by finite differences in our DFT code, 5 runs (142 atoms): 2,057 to 3,028 s each on 16 vCPUs (AMD EPYC, Intel Xeon)."]}